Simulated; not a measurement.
{"title": "Diffusion of Hf through Nb, by vacancies", "series": ["Guests in Nb, on the host's site", "Hf in elemental metals, on the host's site"], "method": "Plane-wave PAW DFT in our DFT code, in a neutral periodic cell of the ideal crystal, of fixed size, at 0 K, with no zero-point energy or spin–orbit coupling. The learned potential PET-OMat-S 1.0 proposed starting structures, and gives none of the values. r²SCAN relaxed them with quicker settings: a 2×2×2 k-mesh, a smearing of 0.2 eV, coarser grids, larger cores for a host's late metals, and plane waves that fade out around 390 eV. r²SCAN's energies are single points at those structures, on a 5×5×5 mesh (interpolated from a coarser one) with that cutoff at 390 eV and a search for lower electronic and magnetic states, and are extrapolated from a smearing of 0.1 eV to none. PBEsol, RPBE and optB86b-vdW gave single points on the coarse mesh, with spin only where r²SCAN has moments and with those structures stretched to each one's own lattice, and take r²SCAN's correction for the mesh.", "search": "The potential found 3 forms and tried 20 paths between them. r²SCAN then made 4 relaxations, screened the saddles that could matter by single points, and made 3 climbing-image elastic bands, from bent starts. No saddle's vibrations were calculated. The search allows one vacancy, within 5.2 Å of the guest, and at most one host atom on a wrong site, so it leaves out clusters of vacancies. This is diffusion through the perfect lattice, while in a real film grain boundaries are often much faster.", "definitions": "The migration barrier is the highest saddle of the lowest path found on which the guest can travel without end, over the defect's lowest form. The pair has to travel as a whole, so the vacancy must also get round the guest, or leave it and come back. A binding energy is positive where the two attract. The activation energies are the highest saddle over the lone guest on its site, with and without the cost of making the vacancy, and hold at low temperature while few guests are paired. But where a vacancy costs less than the binding energy, most guests on these sites are paired in equilibrium, so the one with equilibrium vacancies counts from the pair, and equals the migration barrier. Clusters aren't allowed for. A guest that prefers another sort of site has to pay that difference too. A removed host atom joins the host. A relaxation volume is by how much the defect would swell a free crystal, and directions are on the conventional cell's three axes.", "known_errors": "Against measurements, the main method's activation energies were 7% off on average (0.23 eV, and at worst 32% too low, for Pt in Pt) for self-diffusion in 9 metals, and 6% off on average (0.22 eV, and at worst 17% too high, for Al in Zr) for 14 solutes in Ni, W, Ti and Zr. Differences between guests in one host were off by 0.28 eV, which is 74% of their mean size, and 10 of the 11 over 0.3 eV had the right sign. That misses our mark for the differences. The barrier wasn't checked apart from the other terms. In tests, a final mesh 1.6 times as dense moved 9 barriers by 0.01 eV on average (0.4% of their size, and 0.03 eV at most), and 21 vacancies' formation energies by 0.03 eV on average (1.4% of their size, and 0.13 eV at most). Cells of twice the size moved 14 barriers by 0.09 eV on average (3.0% of their size, and 0.39 eV at most), and 12 vacancies' formation energies by 0.07 eV on average (2.3% of their size, and 0.29 eV at most). VASP in our DFT code's place moved 7 barriers by 0.01 eV on average (0.3% of their size, and 0.02 eV at most), and 4 vacancies' formation energies by 0.01 eV on average (0.3% of their size, and 0.02 eV at most). The search can miss a lower path or form. Of 53 routes that a test searched again, twice as hard and with other potentials, 4 ended with a saddle or a resting form over 0.1 eV lower, and 2 with one that much higher, by up to 23% of the barrier. Binding energies are less sure in proportion. The denser mesh moved 7 of them by 0.03 eV on average (9% of their size, and 0.06 eV at most), and the larger cells moved 10 by 0.04 eV (10%, and 0.14 eV at most).", "host": {"name": "Nb", "structure": "body-centred cubic", "space_group": "Im-3m (229)", "r²SCAN lattice constants, Å": [3.304, 3.304, 3.304], "r²SCAN bulk modulus, GPa": 175, "supercell": "108 sites, at least 14.02 Å from their images"}, "values": {"migration barrier, eV": {"r²SCAN": 0.64, "PBEsol": 0.65, "RPBE": 0.6, "optB86b-vdW": 0.64}, "vacancy's formation energy, eV": {"r²SCAN": 2.79, "PBEsol": 2.86, "RPBE": 2.61, "optB86b-vdW": 2.8}, "activation energy with equilibrium vacancies, eV": {"r²SCAN": 3.08, "PBEsol": 3.15, "RPBE": 2.88, "optB86b-vdW": 3.09}, "binding energy of the lowest pair, eV": {"r²SCAN": 0.35, "PBEsol": 0.36, "RPBE": 0.34, "optB86b-vdW": 0.34}, "activation energy at a fixed concentration of vacancies, eV": {"r²SCAN": 0.29, "PBEsol": 0.29, "RPBE": 0.27, "optB86b-vdW": 0.29}, "r²SCAN binding energy of a pair 4.67 Å apart, partly with the quicker settings, eV": 0.05, "the path's highest hop that moves the guest": {"in which": "the guest moves 2.12 Å", "its top over the lowest pair, eV": {"r²SCAN": 0.42, "PBEsol": 0.4, "RPBE": 0.39, "optB86b-vdW": 0.4}}, "directions": "That barrier is for travel in all three dimensions.", "agreement": "r²SCAN, PBEsol, RPBE and optB86b-vdW put the migration barrier from 0.60 to 0.65 eV, a spread of 8% of r²SCAN's value."}, "rates": {"about": "Each is log₁₀ of a rate in s⁻¹, as ν exp(−E/kT) with that functional's energy. ν is 2.3 THz, the frequency in a sine-shaped well of the limiting hop's r²SCAN height, length and mass. That leaves out the entropy and the number of equivalent hops, which can add two or more decades, and an error of 0.1 eV is 0.75 decades at 400 °C.", "one pair's passages over the highest saddle": {"100 °C": {"r²SCAN": 3.8, "PBEsol": 3.6, "RPBE": 4.2, "optB86b-vdW": 3.8}, "400 °C": {"r²SCAN": 7.6, "PBEsol": 7.5, "RPBE": 7.8, "optB86b-vdW": 7.6}, "800 °C": {"r²SCAN": 9.4, "PBEsol": 9.3, "RPBE": 9.5, "optB86b-vdW": 9.4}}, "one guest atom's, with equilibrium vacancies": {"100 °C": {"r²SCAN": -29.2, "PBEsol": -30.2, "RPBE": -26.5, "optB86b-vdW": -29.4}, "400 °C": {"r²SCAN": -10.7, "PBEsol": -11.2, "RPBE": -9.2, "optB86b-vdW": -10.8}, "800 °C": {"r²SCAN": -2.1, "PBEsol": -2.4, "RPBE": -1.2, "optB86b-vdW": -2.2}}}, "the lowest form, in r²SCAN": {"form": "The guest is on a site of Nb, 0.37 Å from its centre. Empty site: Nb (2.5 Å from the guest).", "guest's nearest atoms' distances, Å": {"Nb": [2.89, 2.89, 2.9, 3.01, 3.01, 3.01, 3.08, 3.09, 3.09, 3.16, 3.48, 3.48, 3.49]}, "guest's Bader charge, e": 0.75, "guest's Bader volume, Å³": 18.0, "guest's moment, μB": 0.0, "relaxation volume, Å³": -4.6, "atoms around the guest (x y z from it, Å)": "Nb 1.47 -2.00 -1.48; Nb 1.47 1.48 2.00; Nb -2.01 1.48 -1.48; Nb 1.49 -1.85 1.85; Nb -1.85 1.50 1.84; Nb -1.85 -1.84 -1.50; Nb 3.07 -0.18 0.18; Nb -0.18 -0.16 -3.08; Nb -0.18 3.08 0.16; Nb -1.84 -1.82 1.81; Nb -0.21 -3.47 0.20; Nb -0.21 -0.21 3.47; Nb -3.48 -0.19 0.19"}, "the highest saddle, in r²SCAN": {"on a hop in which": "an atom of Nb moves 2.62 Å", "that atom's nearest atoms' distances, Å": {"Nb": [2.77, 2.81, 2.81, 2.82, 2.82, 2.85, 3.45, 3.45, 3.51, 3.53, 3.53], "Hf": [3.32]}, "guest's nearest atoms' distances, Å": {"Nb": [2.89, 2.91, 2.91, 2.98, 2.98, 2.99, 3.1, 3.1, 3.17, 3.17, 3.32, 3.44, 3.44, 3.46]}, "guest's Bader charge, e": 0.8, "guest's Bader volume, Å³": 17.2, "guest's moment, μB": 0.0, "relaxation volume, Å³": -4.3, "atoms around the guest (x y z from it, Å)": "Nb 1.53 -1.53 1.91; Nb 1.55 1.92 -1.53; Nb -1.92 -1.55 -1.53; Nb 1.50 1.82 1.83; Nb -1.82 -1.50 1.83; Nb -1.80 1.80 -1.57; Nb -1.80 1.80 1.77; Nb -0.09 0.09 -3.10; Nb -0.23 -3.16 0.15; Nb 3.16 0.23 0.15; Nb 2.29 -2.29 -0.74; Nb -0.18 3.44 0.13; Nb -3.44 0.18 0.13; Nb -0.15 0.15 3.45"}, "path": {"about": "Energies here are r²SCAN's with the quicker settings, over form A, which is the lowest with the final ones. These hops can be repeated without end, and each round advances the guest by 0.95 Å along [1 1 1] on average.", "forms": {"A": {"energy, eV": 0.0, "form": "The guest is on a site of Nb, 0.37 Å from its centre. Empty site: Nb (2.5 Å from the guest)."}, "B": {"energy, eV": 0.3, "form": "The guest is on a site of Nb, 0.04 Å from its centre. Empty site: Nb (4.6 Å from the guest)."}}, "hops": [{"from": "A", "to": "B", "in which": "an atom of Nb moves 2.62 Å", "top, eV": 0.69}, {"from": "B", "to": "A", "in which": "an atom of Nb moves 2.62 Å", "top, eV": 0.69}, {"from": "A", "to": "A", "in which": "the guest moves 2.12 Å", "top, eV": 0.45}]}, "run_times": ["r²SCAN relaxation of the perfect supercell, in our DFT code (108 atoms): 98 s on 16 vCPUs (AMD EPYC).", "r²SCAN single points at the full cutoff, on the fine mesh with a search for lower electronic states, and on the coarse mesh, in our DFT code, 2 runs (107 to 108 atoms): 810 to 901 s each on 16 vCPUs (AMD EPYC).", "single points in PBEsol, RPBE, optB86b-vdW, in our DFT code, 2 runs (107 to 108 atoms): 170 to 197 s each on 8 vCPUs (AMD EPYC).", "relaxations of a reference crystal or molecule in each functional, in our DFT code, 4 runs (1 to 2 atoms): 5 to 14 s each on 8 vCPUs (AMD EPYC).", "a search for forms and paths with the learned potential PET-OMat-S 1.0, which only proposes structures (107 atoms): 237 s on 8 vCPUs (AMD EPYC).", "a stretch of the search for the lowest path, which is many r²SCAN relaxations and elastic bands, in our DFT code (107 atoms): 73 s on one H100.", "r²SCAN single points at the full cutoff, on the fine mesh with a search for lower electronic states, and on the coarse mesh, in our DFT code, 4 runs (107 to 108 atoms): 35 to 48 s each on one H100.", "single points in PBEsol, RPBE, optB86b-vdW, in our DFT code, 2 runs (107 to 108 atoms): 20 to 24 s each on one H100.", "a search for single sites' forms with the learned potential PET-OMat-S 1.0, which only proposes structures, 2 runs (107 to 108 atoms): 66 to 119 s each on 4 vCPUs (AMD EPYC).", "r²SCAN relaxations of one site, in our DFT code, 2 runs (107 to 108 atoms): 88 to 167 s each on 8 vCPUs (AMD EPYC, Intel Xeon 6975P-C)."]}